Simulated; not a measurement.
{"material": "TiRh₃ on F-terminated diamond(001)", "family": "contacts to diamond", "design": {"semiconductor": "diamond", "face": "(001)", "contact": "TiRh3", "termination": "F"}, "name": "TiRh₃ on F-terminated diamond(001)", "semiconductor": "diamond", "semiconductor_face": "(001)", "contact": "TiRh3", "contact_structure": "relaxed from COD 1537861", "contact_space_group": "Pm-3m", "spin": "none, so any magnetic order is left out", "terminating_element": "F", "segregated_element": null, "method": "Periodic cells of alternating semiconductor and contact, each with two interfaces and its own orientation of the contact, which takes the strain. The learned potential PET-MAD chose each cell's endings and arrangement. Our DFT code then relaxed all but the semiconductor's middle in r²SCAN (PAW, 480 eV). A barrier joins r²SCAN's Fermi level to the bulk's HSE06 band edges through the electrostatic potential in that middle, with spin–orbit coupling in the valence edge. It and the interface energy are means of the cell's two interfaces. The interface energy is against the bulk semiconductor and the strained contact, whose strain energy is the learned potential's, at the chemical potentials given, which are in the middle of any range that is left free, and against the pure element for any added atoms. That with no reservoir has each cell at the potentials that favour it least, of those that the two crystals allow. A relaxation has settled once its forces are under 0.12 eV/Å and the next step promises under 0.03 eV, or once they are under 0.35 eV/Å and two steps have gained under 0.03 eV.", "check_against_measurements": {"summary": "This method failed its comparison with measurements on such contacts. Against published hole barriers of 38 contacts on bare or terminated diamond, it was 0.62 eV off (root mean square), and 0.31 eV too high on average. The difference between two contacts or terminations was 0.66 eV off, which ties with the 0.67 eV of predicting none. Compounds and interface energies are unchecked. That comparison came before terminated faces were made to keep their order, and a rerun of most of those cases was no better. The calculated gap is 5.30 eV, against a measured 5.47 (as quoted by Baumann and Nemanich, Journal of Applied Physics 83, 2072, 1998). So these values are this method's, and aren't known to be a real contact's.", "properties": {}}, "notes": ["with one cell, the barrier is that of the arrangement found, and another search could give a different one", "the interface energy includes the added atoms' binding, against their own gas or crystal, so it can be negative", "every interface is clean and at 0 K; the search lets the outer 3 to 4 Å of each crystal mix, which for a reactive metal can take up most or all of the contact, as that may be only 11 Å thick", "the search is short and can miss the lowest arrangement, and the barriers have no image lowering or band bending", "the k-mesh is shifted to leave out the zone's centre, so states at a band's very edge aren't sampled; a negative barrier means that the Fermi level lies in the band, and its size is rough", "VASP supplied the band edges' small steps from the k-mesh to the true extrema, and the spin–orbit shift", "each face has one terminating atom for each of its outer atoms, and the search favoured arrangements that keep that layer on it under the contact"], "electron_barrier_eV": 0.95, "hole_barrier_eV": 4.34, "hse06_band_gap_eV": 5.3, "interface_energy_J_per_m2": -1.92, "interface_energy_with_no_reservoir_J_per_m2": -1.45, "values_are": "means over the cells", "cells_without_a_result": 0, "barrier_standard_error_eV": 0.23, "barrier_standard_error_is": "from the 0.23 eV by which such a contact's cells usually scatter", "chemical_potentials_against_the_elements_eV": {"C": 0.0, "Ti": -1.35, "Rh": -0.45}, "cells": [{"contact_face": "(110)", "contact_strains_percent": [-1.1, -6.8], "area_angstrom2": 38.0, "formula": "C132F12Rh25Ti10", "electron_barrier_eV": 0.95, "hole_barrier_eV": 4.34, "interface_energy_J_per_m2": -1.92, "k_mesh": [6, 4, 1], "largest_force_eV_per_angstrom": 0.162, "relaxation_settled": true, "thickest_mixed_layer_angstrom": 0.0, "contact_atoms": 35, "contact_atoms_over_3.6_angstrom_from_the_semiconductors": 35, "structure_from_the_learned_potential": {"lattice_angstrom": [[5.035, 0.0, 0.0], [0.0, 7.553, 0.0], [-2.423, -0.695, 36.566]], "species": ["Ti", "Ti", "Rh", "Rh", "Rh", "Rh", "Rh", "Rh", "Ti", "Rh", "Ti", "F", "F", "F", "F", "F", "F", "C", "C", "C", "C", "C", "C", "C", "C", "C", "C", "C", "C", "C", "C", "C", "C", "C", "C", "C", "C", "C", "C", "C", "C", "C", "C", "C", "C", "C", "C", "C", "C", "C", "C", "C", "C", "C", "C", "C", "C", "C", "C", "C", "C", "C", "C", "C", "C", "C", "C", "C", "C", "C", "C", "C", "C", "C", "C", "C", "C", "C", "C", "C", "C", "C", "C", "C", "C", "C", "C", "C", "C", "C", "C", "C", "C", "C", "C", "C", "C", "C", "C", "C", "C", "C", "C", "C", "C", "C", "C", "C", "C", "C", "C", "C", "C", "C", "C", "C", "C", "C", "C", "C", "C", "C", "C", "C", "C", "C", "C", "C", "C", "C", "C", "C", "C", "C", "C", "C", "C", "C", "C", "C", "C", "C", "C", "C", "C", "C", "C", "C", "C", "F", "F", "F", "F", "F", "F", "Rh", "Rh", "Ti", "Ti", "Rh", "Rh", "Rh", "Rh", "Rh", "Rh", "Ti", "Ti", "Rh", "Rh", "Rh", "Rh", "Ti", "Ti", "Rh", "Rh", "Rh", "Rh", "Rh", "Rh"], "cartesian_positions_angstrom": [[1.085, 1.255, -15.019], [1.086, 5.033, -14.988], [3.603, 1.254, -14.936], [3.632, 5.031, -14.833], [2.297, 6.957, -13.567], [2.298, 3.107, -13.566], [4.867, 3.041, -13.443], [4.865, 7.018, -13.446], [3.431, 1.252, -12.396], [1.094, 5.031, -12.303], [3.616, 5.031, -12.26], [3.791, 1.261, -10.138], [3.75, 3.78, -10.128], [3.754, 6.288, -10.131], [1.265, 1.262, -10.118], [1.203, 6.314, -10.074], [1.192, 3.774, -10.062], [1.709, 1.257, -8.818], [3.31, 3.776, -8.803], [3.319, 1.26, -8.812], [3.311, 6.29, -8.803], [1.7, 6.29, -8.791], [1.703, 3.783, -8.789], [3.705, 0.003, -8.036], [3.705, 2.516, -8.037], [3.694, 5.032, -8.028], [1.338, 0.002, -8.018], [1.34, 2.516, -8.02], [1.331, 5.036, -8.005], [5.037, -0.002, -7.207], [5.029, 5.036, -7.208], [5.035, 2.518, -7.209], [2.521, 0.001, -7.036], [2.523, 2.514, -7.034], [2.519, 5.036, -7.028], [-0.002, 3.78, -6.278], [5.034, 1.257, -6.283], [5.033, 6.292, -6.28], [2.521, 3.775, -6.175], [2.521, 6.298, -6.177], [2.524, 1.256, -6.179], [1.246, 3.775, -5.341], [1.247, 1.26, -5.344], [3.793, 1.258, -5.338], [3.791, 6.296, -5.337], [3.791, 3.776, -5.335], [1.246, 6.298, -5.34], [1.248, 2.518, -4.451], [3.791, 0.001, -4.447], [1.245, 0.003, -4.45], [1.247, 5.035, -4.452], [3.788, 2.516, -4.449], [3.788, 5.037, -4.448], [2.518, 0.0, -3.561], [2.518, 2.518, -3.561], [2.518, 5.036, -3.561], [0.0, 0.0, -3.561], [0.0, 2.518, -3.561], [0.0, 5.036, -3.561], [2.518, 1.259, -2.67], [2.518, 3.777, -2.67], [2.518, 6.294, -2.67], [0.0, 1.259, -2.67], [0.0, 3.777, -2.67], [5.036, 6.294, -2.67], [3.777, 6.294, -1.78], [3.777, 1.259, -1.78], [3.777, 3.777, -1.78], [1.259, 6.294, -1.78], [1.259, 1.259, -1.78], [1.259, 3.777, -1.78], [3.777, 7.553, -0.89], [3.777, 2.518, -0.89], [3.777, 5.036, -0.89], [1.259, 7.553, -0.89], [1.259, 2.518, -0.89], [1.259, 5.036, -0.89], [0.0, 5.036, 0.0], [0.0, 0.0, 0.0], [0.0, 2.518, 0.0], [2.518, 5.036, 0.0], [2.518, 0.0, 0.0], [2.518, 2.518, 0.0], [0.0, 6.294, 0.89], [0.0, 1.259, 0.89], [0.0, 3.777, 0.89], [2.518, 6.294, 0.89], [2.518, 1.259, 0.89], [2.518, 3.777, 0.89], [1.259, 3.777, 1.78], [1.259, 6.294, 1.78], [1.259, 1.259, 1.78], [3.777, 3.777, 1.78], [3.777, 6.294, 1.78], [3.777, 1.259, 1.78], [1.259, 5.036, 2.67], [1.259, 7.553, 2.67], [1.259, 2.518, 2.67], [3.777, 5.036, 2.67], [3.777, 7.553, 2.67], [3.777, 2.518, 2.67], [2.518, 2.518, 3.561], [2.518, 5.036, 3.561], [2.518, 0.0, 3.561], [5.036, 2.518, 3.561], [5.036, 5.036, 3.561], [5.036, 0.0, 3.561], [2.516, 1.259, 4.444], [2.517, 6.294, 4.444], [2.517, 3.777, 4.443], [-0.004, 3.775, 4.454], [-0.004, 6.295, 4.452], [-0.003, 1.259, 4.45], [3.759, 3.775, 5.336], [1.269, 6.292, 5.333], [1.271, 3.778, 5.332], [3.762, 1.26, 5.338], [1.269, 1.259, 5.334], [3.762, 6.294, 5.339], [1.268, 2.52, 6.22], [3.759, 5.032, 6.224], [3.756, 2.519, 6.226], [1.269, 5.034, 6.222], [3.76, 7.553, 6.226], [1.27, 7.552, 6.221], [-0.001, 5.034, 7.061], [-0.002, 2.518, 7.061], [0.0, -0.002, 7.062], [2.507, 2.519, 7.164], [2.512, 5.035, 7.162], [2.511, -0.001, 7.164], [0.003, 6.292, 7.92], [-0.006, 3.776, 7.918], [-0.004, 1.26, 7.918], [2.513, 6.293, 8.091], [2.509, 3.778, 8.092], [2.512, 1.259, 8.091], [3.851, 6.29, 8.89], [3.848, 1.261, 8.899], [3.847, 3.776, 8.899], [1.173, 3.777, 8.916], [1.18, 6.294, 8.926], [1.176, 1.26, 8.916], [4.215, 7.549, 9.67], [4.216, 5.035, 9.68], [4.218, 2.519, 9.691], [0.794, 2.518, 9.701], [0.787, 5.032, 9.705], [0.787, 7.555, 9.704], [3.697, 7.532, 10.942], [3.696, 5.056, 10.951], [3.739, 2.52, 10.976], [1.248, 2.521, 11.006], [1.224, 5.046, 11.03], [1.222, -0.01, 11.032], [3.709, 4.298, 13.344], [3.708, 0.593, 13.357], [1.192, 4.334, 13.477], [1.193, 0.564, 13.48], [2.459, 6.221, 14.655], [4.956, 6.222, 14.661], [2.457, 2.449, 14.705], [4.96, 2.45, 14.709], [1.192, 0.549, 16.051], [1.193, 4.347, 16.055], [3.71, 0.552, 16.087], [3.71, 4.346, 16.091], [4.972, 6.228, 17.481], [4.973, 2.445, 17.48], [2.45, 6.23, 17.485], [2.45, 2.443, 17.483], [1.194, 0.563, 18.852], [1.194, 4.334, 18.847], [3.714, 0.561, 18.874], [3.71, 4.335, 18.846], [2.448, 6.214, 20.249], [2.448, 2.46, 20.252], [4.978, 6.204, 20.236], [4.978, 2.47, 20.238]]}, "structure_relaxed_in_r2scan": {"lattice_angstrom": [[5.035, 0.0, 0.0], [0.0, 7.553, 0.0], [-2.504, -0.689, 38.398]], "species": ["Ti", "Ti", "Rh", "Rh", "Rh", "Rh", "Rh", "Rh", "Ti", "Rh", "Ti", "F", "F", "F", "F", "F", "F", "C", "C", "C", "C", "C", "C", "C", "C", "C", "C", "C", "C", "C", "C", "C", "C", "C", "C", "C", "C", "C", "C", "C", "C", "C", "C", "C", "C", "C", "C", "C", "C", "C", "C", "C", "C", "C", "C", "C", "C", "C", "C", "C", "C", "C", "C", "C", "C", "C", "C", "C", "C", "C", "C", "C", "C", "C", "C", "C", "C", "C", "C", "C", "C", "C", "C", "C", "C", "C", "C", "C", "C", "C", "C", "C", "C", "C", "C", "C", "C", "C", "C", "C", "C", "C", "C", "C", "C", "C", "C", "C", "C", "C", "C", "C", "C", "C", "C", "C", "C", "C", "C", "C", "C", "C", "C", "C", "C", "C", "C", "C", "C", "C", "C", "C", "C", "C", "C", "C", "C", "C", "C", "C", "C", "C", "C", "C", "C", "C", "C", "C", "C", "F", "F", "F", "F", "F", "F", "Rh", "Rh", "Ti", "Ti", "Rh", "Rh", "Rh", "Rh", "Rh", "Rh", "Ti", "Ti", "Rh", "Rh", "Rh", "Rh", "Ti", "Ti", "Rh", "Rh", "Rh", "Rh", "Rh", "Rh"], "cartesian_positions_angstrom": [[1.101, 1.249, -16.035], [1.148, 5.027, -16.05], [3.634, 1.249, -15.896], [3.74, 5.027, -15.834], [2.278, 6.884, -14.598], [2.277, 3.168, -14.598], [4.857, 2.928, -14.195], [4.857, 7.125, -14.193], [3.219, 1.25, -13.42], [1.169, 5.027, -13.213], [3.661, 5.026, -13.365], [3.78, 1.26, -10.102], [3.785, 3.773, -10.101], [3.779, 6.294, -10.095], [1.261, 1.258, -10.098], [1.245, 6.299, -10.098], [1.248, 3.775, -10.095], [1.706, 1.257, -8.825], [3.325, 3.775, -8.83], [3.326, 1.26, -8.827], [3.323, 6.293, -8.824], [1.703, 6.293, -8.829], [1.706, 3.778, -8.826], [3.696, 0.001, -8.024], [3.697, 2.518, -8.023], [3.696, 5.033, -8.024], [1.335, -0.002, -8.022], [1.337, 2.518, -8.023], [1.334, 5.036, -8.021], [5.033, 0.0, -7.21], [5.032, 5.036, -7.209], [5.035, 2.517, -7.21], [2.516, 0.0, -7.036], [2.517, 2.516, -7.035], [2.516, 5.036, -7.034], [0.0, 3.776, -6.285], [5.036, 1.258, -6.285], [5.035, 6.295, -6.285], [2.518, 3.776, -6.182], [2.516, 6.295, -6.181], [2.517, 1.258, -6.181], [1.246, 3.776, -5.341], [1.246, 1.259, -5.341], [3.79, 1.259, -5.342], [3.789, 6.295, -5.341], [3.79, 3.775, -5.341], [1.244, 6.294, -5.34], [1.246, 2.517, -4.451], [3.79, 0.001, -4.451], [1.246, 0.0, -4.451], [1.246, 5.034, -4.452], [3.789, 2.516, -4.451], [3.789, 5.035, -4.452], [2.518, 0.0, -3.561], [2.518, 2.518, -3.561], [2.518, 5.036, -3.561], [0.0, 0.0, -3.561], [0.0, 2.518, -3.561], [0.0, 5.036, -3.561], [2.518, 1.259, -2.67], [2.518, 3.777, -2.67], [2.518, 6.294, -2.67], [0.0, 1.259, -2.67], [0.0, 3.777, -2.67], [5.036, 6.294, -2.67], [3.777, 6.294, -1.78], [3.777, 1.259, -1.78], [3.777, 3.777, -1.78], [1.259, 6.294, -1.78], [1.259, 1.259, -1.78], [1.259, 3.777, -1.78], [3.777, 7.553, -0.89], [3.777, 2.518, -0.89], [3.777, 5.036, -0.89], [1.259, 7.553, -0.89], [1.259, 2.518, -0.89], [1.259, 5.036, -0.89], [0.0, 5.036, 0.0], [0.0, 0.0, 0.0], [0.0, 2.518, 0.0], [2.518, 5.036, 0.0], [2.518, 0.0, 0.0], [2.518, 2.518, 0.0], [0.0, 6.294, 0.89], [0.0, 1.259, 0.89], [0.0, 3.777, 0.89], [2.518, 6.294, 0.89], [2.518, 1.259, 0.89], [2.518, 3.777, 0.89], [1.259, 3.777, 1.78], [1.259, 6.294, 1.78], [1.259, 1.259, 1.78], [3.777, 3.777, 1.78], [3.777, 6.294, 1.78], [3.777, 1.259, 1.78], [1.259, 5.036, 2.67], [1.259, 7.553, 2.67], [1.259, 2.518, 2.67], [3.777, 5.036, 2.67], [3.777, 7.553, 2.67], [3.777, 2.518, 2.67], [2.518, 2.518, 3.561], [2.518, 5.036, 3.561], [2.518, 0.0, 3.561], [5.036, 2.518, 3.561], [5.036, 5.036, 3.561], [5.036, 0.0, 3.561], [2.518, 1.259, 4.447], [2.519, 6.295, 4.447], [2.518, 3.777, 4.447], [0.001, 3.777, 4.455], [0.0, 6.294, 4.455], [0.002, 1.259, 4.455], [3.764, 3.779, 5.342], [1.272, 6.294, 5.342], [1.272, 3.778, 5.343], [3.765, 1.258, 5.343], [1.273, 1.257, 5.344], [3.764, 6.292, 5.343], [1.273, 2.518, 6.23], [3.764, 5.035, 6.234], [3.764, 2.519, 6.23], [1.273, 5.036, 6.232], [3.764, 7.552, 6.232], [1.274, 7.552, 6.232], [0.002, 5.035, 7.072], [0.001, 2.517, 7.069], [0.002, 0.0, 7.072], [2.518, 2.516, 7.172], [2.518, 5.034, 7.175], [2.519, 0.003, 7.175], [0.001, 6.294, 7.925], [-0.0, 3.775, 7.923], [0.001, 1.26, 7.925], [2.521, 6.295, 8.099], [2.52, 3.774, 8.1], [2.52, 1.261, 8.103], [3.857, 6.295, 8.913], [3.857, 1.259, 8.914], [3.856, 3.775, 8.913], [1.181, 3.776, 8.912], [1.183, 6.293, 8.913], [1.182, 1.258, 8.914], [4.226, 7.553, 9.718], [4.225, 5.035, 9.716], [4.223, 2.518, 9.723], [0.808, 2.518, 9.714], [0.808, 5.035, 9.715], [0.809, 7.552, 9.714], [3.762, 7.553, 10.984], [3.765, 5.038, 10.982], [3.76, 2.515, 10.987], [1.265, 2.512, 10.982], [1.262, 5.038, 10.987], [1.262, -0.002, 10.985], [3.713, 4.331, 14.14], [3.706, 0.568, 14.141], [1.175, 4.334, 14.35], [1.173, 0.567, 14.352], [2.439, 6.223, 15.416], [4.932, 6.229, 15.475], [2.442, 2.453, 15.437], [4.934, 2.447, 15.485], [1.189, 0.558, 16.868], [1.182, 4.341, 16.87], [3.699, 0.557, 16.946], [3.694, 4.342, 16.951], [4.968, 6.228, 18.302], [4.969, 2.447, 18.301], [2.439, 6.235, 18.308], [2.439, 2.44, 18.305], [1.187, 0.562, 19.67], [1.186, 4.336, 19.654], [3.709, 0.562, 19.688], [3.7, 4.337, 19.67], [2.436, 6.233, 21.089], [2.437, 2.442, 21.09], [4.973, 6.212, 21.05], [4.973, 2.462, 21.051]]}}], "notes_on_the_results": {"notes": ["the search could add or remove atoms at the chemical potentials given, as if from a reservoir, and the interface energy includes what that gained; had the two crystals been their only source, with pure elements left over, the same cells would give −1.45 J/m², or less if those elements reacted in turn"]}, "run_times": ["structure search with the learned potential PET-MAD, 2 runs (124 to 179 atoms): 1,061 to 1,363 s each on 16 vCPUs (AMD EPYC).", "r²SCAN relaxation in our DFT code (179 atoms): 781 s on 16 vCPUs (AMD EPYC).", "r²SCAN single point in our DFT code (179 atoms): 579 s on 16 vCPUs (AMD EPYC)."]}